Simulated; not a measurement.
{"formula": "Y2CdGe2", "space_group": "P4/mbm", "property": "vacancy", "of": {"defect": "Cd vacancy", "charge": 0}, "method": {"name": "r²SCAN supercell, relaxed in a fixed cell", "program": "dft", "known_error": "In 25 pure metals the vacancy's energy was 0.3 eV from the measured one on average and up to 1.1 eV off; no alloy or metallic compound was checked, and of magnetic compounds only two oxides, whose O vacancies were 0.3 and 0.9 eV too high."}, "notes": ["It is in a supercell of 60 atoms that repeats every 10.3 Å.", "Its cell was run without spin, so no moment was looked for.", "In the compound the chemical potential of Cd is at most its element's, and wherever it is lower, the vacancy costs less by as much."], "structure": {"cell": {"a": 7.296, "c": 4.198}, "sites": [["Y", "4g", 0.1789, 0.6789, 0], ["Cd", "2b", 0, 0, 0.5], ["Ge", "4h", 0.379, 0.879, 0.5]], "relaxed_in": "r²SCAN", "starting_structure": "a calculated one from the Materials Project"}, "values": {"formation_energy_with_its_atom_put_in_its_element_eV": 1.19, "the_same_with_no_atom_moved_eV": 1.27, "element_as": "hcp Cd (space group P6_3/mmc)", "change_of_net_moment_muB": null}, "ground_state": {"method": "r²SCAN", "program": "dft", "energy_above_hull_meV_per_atom": 0, "magnetic_order": "none"}, "notes_on_the_results": {"notes": ["Relaxing moves the nearest atoms: 4 Ge by 0.03 Å inwards; 8 Y by 0.03 Å inwards.", "A learned potential (PET-OMat) gave DFT its first guess, and found no other low minimum by pushing the atoms around this vacancy."]}, "run_times": {"this_property": ["The learned potential PET-OMat, relaxations of a supercell with a vacancy (59 atoms, 1 defect position): 24 s on 16 vCPUs (AMD EPYC).", "r²SCAN relaxation in a fixed cell, 2 runs (3×3×3 k-mesh, 4 steps): 38 s (60 atoms) and 52 s (59 atoms) on 16 vCPUs (Intel Xeon).", "r²SCAN single point, 3 runs: from 9 s (10 atoms, 162 k-points) to 1.9 min (59 atoms, 3×3×3 k-mesh) on 4 vCPUs, summing to 2.3 min.", "r²SCAN single point (59 atoms, 108 k-points): 1.7 min on 16 vCPUs (Intel Xeon).", "Together these used 66 vCPU-minutes.", "Its runs, timed or not, include those on the perfect crystal, but not any shared ones behind its element's energy."]}}